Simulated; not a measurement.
{"material": "amorphous Ta₈₇Hf₇Ti₆ oxide", "family": "optical oxide films and glasses", "design": {"base": "Ta", "second": "Hf", "second_percent": 7, "third": "Ti", "third_percent": 6, "fourth": null, "fourth_percent": 0}, "nominal_atomic_percent": {"Hf": 2.04, "O": 70.89, "Ta": 25.33, "Ti": 1.75}, "method": "One cell of this glass, which learned potentials quenched from the melt and DFT then relaxed. One cell's values scatter about the glass's. Springs kept the hot anions from pairing. So fast a quench leaves more disorder than a real glass has, and the composition may really crystallise or unmix. VASP then calculated the cells in r²SCAN+rVV10 at one k-point, without spin. A cell counts as relaxed if no force is over 0.15 eV/Å. A learned potential proposes how the ions follow a strain or a field, and directions in which it slides are pinned. That can leave one cell's modulus a fifth too high. The moduli are Voigt's averages, an upper bound. Neighbours are counted within 1.32 times the cation's usual distance to its three nearest anions, and their means are over the cations. The mean bond length averages each kind of bond's median. The formation energy is from the elements' crystals and molecules, whose runs had their own cutoff and k-meshes, with no correction. The electrons' responses are plain r²SCAN's. The spectrum is of independent electrons on a finer mesh, with the empty bands raised by HSE06's shift. Tauc's line is fitted where α is 30,000 to 200,000 per cm, and no gap is given where it ends well below the cells' lowest transitions. The index is at 633 nm, from ε∞ in a finite field, with that spectrum's dispersion.", "check_against_measurements": {"summary": "Against measurements on dense films and bulk glasses of oxides and oxynitrides, this method's mean error, and its root-mean-square error in a change, were: density 1% low and 5% (45 cases); Young's modulus 18% low and 21% (29 cases); index 1% high and 3% (34 cases); dielectric constant κ 3% low and 37% (76 cases); Tauc gap 13% low and 23% (31 cases, and 1 with no value). Over amorphous materials of all sorts, they were 1% high and 2% for 50 bond lengths, and 1% high and 13% for 53 coordination numbers. No formation energy or thermal conductivity was compared.", "properties": {"density": {"bar": "met", "least_change_taken_as_resolved": "12%"}, "Young's modulus": {"bar": "missed, with an error in a change of 21% (23% among films), against a bar of 11% and 64% for predicting no change", "least_change_taken_as_resolved": "26%"}, "refractive index": {"bar": "missed, with an error in a change of 4.1% among films, against a bar of 3.5% and 19% for predicting no change", "least_change_taken_as_resolved": "7%"}, "dielectric constant κ": {"bar": "missed, with an error in a change of 37% (45% among films), against a bar of 15% and 90% for predicting no change", "least_change_taken_as_resolved": "57%"}, "Tauc gap": {"bar": "missed, with an error in a change of 23%, against a bar of 9% and 39% for predicting no change", "least_change_taken_as_resolved": "26%"}, "mean bond length": {"bar": "missed, with an error in a change of 2.7% among films, against a bar of 2% and 22% for predicting no change", "least_change_taken_as_resolved": "4%"}, "mean coordination number": {"bar": "missed, with an error in a change of 13% (15% among films), against a bar of 10% and 69% for predicting no change", "least_change_taken_as_resolved": "17%"}}}, "atoms_in_the_cell": {"Hf": 2, "O": 73, "Ta": 26, "Ti": 2}, "density_g_per_cm3": 7.741, "youngs_modulus_gpa": 123.759, "mean_coordination": 5.8, "mean_bond_length_angstrom": 1.979, "formation_energy_ev_per_atom": -3.081, "static_dielectric_constant": 21.427, "refractive_index": 2.168, "tauc_gap_ev": 4.407, "bulk_modulus_gpa": 91.468, "shear_modulus_gpa": 48.552, "electronic_dielectric_constant": 4.497, "hse06_gap_between_levels_at_gamma_ev": 4.429, "failures": [], "structure_from_the_learned_potential": {"cubic_cell_side_angstrom": 11.109, "positions_angstrom": {"Hf": [[2.641, 6.457, 1.647], [7.238, 9.373, 2.737]], "O": [[9.335, 2.404, 3.373], [7.101, 7.722, 6.061], [3.233, 9.898, 5.073], [1.864, 7.146, 10.865], [7.441, 2.663, 9.314], [10.727, 1.056, 5.477], [6.79, 10.519, 10.435], [1.974, 7.494, 5.117], [5.947, 3.803, 1.844], [11.093, 4.915, 3.711], [4.38, 7.778, 9.025], [6.877, 6.23, 1.123], [4.277, 7.805, 6.334], [7.214, 0.581, 5.849], [3.103, 5.239, 5.962], [0.988, 7.136, 2.588], [3.019, 5.487, 3.484], [7.938, 4.77, 3.482], [5.417, 9.922, 1.821], [9.491, 6.343, 5.139], [5.63, 5.89, 4.653], [2.518, 9.892, 2.227], [1.983, 7.598, 7.944], [5.945, 1.353, 0.972], [5.36, 4.063, 9.547], [6.244, 9.615, 7.472], [4.367, 6.126, 0.608], [8.063, 11.096, 1.819], [10.584, 3.961, 10.7], [9.29, 0.947, 10.497], [7.69, 7.543, 3.391], [7.929, 8.643, 0.802], [9.275, 7.094, 7.9], [4.018, 9.423, 10.821], [1.506, 9.742, 10.628], [3.777, 2.643, 7.93], [3.945, 3.563, 0.282], [7.109, 7.803, 9.432], [1.931, 2.716, 10.245], [2.964, 9.909, 8.084], [1.592, 2.772, 5.079], [5.937, 5.856, 7.795], [0.284, 5.719, 8.813], [0.419, 5.989, 6.268], [2.939, 5.334, 9.081], [3.962, 7.831, 3.192], [4.68, 0.713, 6.383], [10.38, 3.551, 5.951], [9.003, 4.343, 8.499], [6.422, 2.995, 6.897], [4.58, 3.084, 5.014], [8.409, 3.163, 0.772], [6.551, 2.107, 3.594], [1.761, 1.044, 7.357], [0.881, 2.723, 2.524], [0.028, 10.681, 3.116], [4.403, 0.693, 3.513], [8.516, 10.11, 4.121], [0.923, 1.011, 0.799], [10.278, 9.758, 0.62], [9.844, 6.589, 11.105], [1.619, 4.857, 0.901], [4.364, 0.699, 9.568], [10.325, 2.102, 8.473], [0.702, 9.741, 6.13], [9.138, 9.864, 6.448], [1.392, 3.764, 7.568], [5.953, 9.58, 4.327], [3.351, 3.096, 2.675], [10.57, 8.45, 4.341], [7.269, 5.261, 10.107], [7.892, 5.084, 6.46], [3.499, 1.149, 1.111]], "Ta": [[0.83, 10.403, 1.345], [0.289, 5.606, 10.673], [2.684, 8.584, 9.762], [3.047, 3.766, 4.459], [5.67, 4.861, 0.275], [2.311, 8.958, 6.437], [9.132, 2.775, 10.013], [8.575, 10.532, 0.208], [10.329, 10.335, 4.869], [2.18, 2.552, 1.057], [4.02, 6.77, 4.772], [7.944, 6.96, 10.903], [10.938, 3.11, 4.054], [7.349, 9.792, 5.935], [4.083, 9.966, 3.342], [0.264, 6.821, 4.322], [5.858, 7.743, 7.946], [7.793, 3.192, 2.568], [0.275, 2.228, 6.999], [1.878, 5.595, 7.472], [3.452, 3.599, 9.492], [7.016, 4.288, 8.159], [5.116, 10.981, 0.013], [3.565, 0.739, 7.82], [9.707, 5.616, 7.104], [7.59, 6.305, 4.757]], "Ti": [[4.958, 2.022, 2.31], [5.987, 1.842, 5.592]]}}, "structure_relaxed_by_dft": {"cubic_cell_side_angstrom": 11.071, "positions_angstrom": {"Hf": [[2.658, 6.503, 1.657], [7.214, 9.343, 2.713]], "O": [[9.283, 2.34, 3.348], [7.069, 7.699, 6.053], [3.221, 9.869, 5.054], [1.858, 7.122, 10.835], [7.422, 2.623, 9.256], [10.684, 1.096, 5.422], [6.746, 10.531, 10.387], [1.962, 7.482, 5.08], [5.909, 3.808, 1.893], [11.043, 4.873, 3.731], [4.359, 7.751, 9.002], [6.873, 6.187, 1.138], [4.251, 7.778, 6.317], [7.217, 0.591, 5.823], [3.089, 5.224, 5.938], [0.944, 7.098, 2.551], [2.992, 5.471, 3.457], [7.926, 4.728, 3.503], [5.395, 9.896, 1.804], [9.462, 6.336, 5.134], [5.607, 5.864, 4.631], [2.5, 9.84, 2.208], [1.959, 7.581, 7.922], [5.951, 1.38, 0.995], [5.368, 4.009, 9.517], [6.193, 9.611, 7.452], [4.351, 6.099, 0.593], [8.052, 11.059, 1.798], [10.575, 3.932, 10.677], [9.282, 0.947, 10.488], [7.668, 7.513, 3.381], [7.872, 8.612, 0.797], [9.264, 7.092, 7.912], [4.0, 9.411, 10.787], [1.497, 9.727, 10.582], [3.778, 2.65, 7.834], [3.966, 3.504, 0.286], [7.092, 7.781, 9.389], [1.929, 2.711, 10.192], [2.971, 9.876, 8.059], [1.578, 2.751, 5.087], [5.902, 5.831, 7.783], [0.299, 5.701, 8.787], [0.437, 5.979, 6.25], [2.962, 5.308, 9.065], [3.932, 7.791, 3.149], [4.674, 0.692, 6.317], [10.328, 3.561, 5.965], [8.984, 4.327, 8.477], [6.4, 2.986, 6.847], [4.571, 3.092, 4.969], [8.358, 3.186, 0.755], [6.532, 2.071, 3.597], [1.763, 1.025, 7.32], [0.863, 2.713, 2.533], [0.024, 10.657, 3.104], [4.379, 0.703, 3.505], [8.478, 10.065, 4.108], [0.911, 1.025, 0.786], [10.241, 9.697, 0.62], [9.825, 6.556, 0.009], [1.659, 4.835, 0.911], [4.326, 0.763, 9.542], [10.299, 2.075, 8.459], [0.698, 9.749, 6.129], [9.109, 9.841, 6.444], [1.397, 3.745, 7.558], [5.914, 9.54, 4.304], [3.306, 3.083, 2.66], [10.543, 8.43, 4.349], [7.25, 5.243, 10.066], [7.867, 5.081, 6.448], [3.497, 1.134, 1.095]], "Ta": [[0.82, 10.365, 1.325], [0.319, 5.585, 10.665], [2.678, 8.568, 9.714], [3.015, 3.754, 4.445], [5.655, 4.83, 0.287], [2.3, 8.936, 6.415], [9.111, 2.761, 9.98], [8.533, 10.476, 0.177], [10.292, 10.299, 4.847], [2.15, 2.56, 1.049], [3.991, 6.742, 4.755], [7.927, 6.927, 10.862], [10.872, 3.047, 4.067], [7.318, 9.757, 5.918], [4.071, 9.941, 3.326], [0.252, 6.776, 4.304], [5.843, 7.724, 7.913], [7.758, 3.157, 2.557], [0.283, 2.223, 6.984], [1.886, 5.583, 7.476], [3.469, 3.552, 9.44], [6.995, 4.261, 8.127], [5.072, 10.988, 0.031], [3.572, 0.743, 7.769], [9.691, 5.61, 7.1], [7.56, 6.26, 4.738]], "Ti": [[4.918, 2.047, 2.3], [5.973, 1.826, 5.543]]}}, "run_times": ["melt and quench on the learned potential PET-MAD-S 1.6 (with VASP's single points, to correct its pressure), 6 runs (100 to 103 atoms): 3,944 to 8,437 s each on 4 vCPUs (AMD EPYC, Intel Xeon).", "r²SCAN+rVV10 relaxation in VASP, 6 runs (100 to 103 atoms): 637 to 2,252 s each on 16 vCPUs (AMD EPYC, Intel Xeon).", "r²SCAN response to a field in VASP, 4 runs (100 to 103 atoms): 1,394 to 4,091 s each on 16 vCPUs (AMD EPYC, Intel Xeon).", "r²SCAN+rVV10 force constants in VASP, 4 runs (100 to 103 atoms): 551 to 1,047 s each on 16 vCPUs (AMD EPYC, Intel Xeon).", "r²SCAN+rVV10 elastic constants in VASP, 6 runs (100 to 103 atoms): 1,020 to 2,261 s each on 16 vCPUs (AMD EPYC, Intel Xeon).", "HSE06 levels in VASP, 4 runs (100 to 103 atoms): 325 to 398 s each on 16 vCPUs (AMD EPYC, Intel Xeon).", "r²SCAN optical spectrum in VASP, 4 runs (100 to 103 atoms): 547 to 878 s each on 16 vCPUs (AMD EPYC, Intel Xeon)."]}